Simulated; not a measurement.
{"formula": "La3Ga5HfO14", "space_group": "P321", "property": "surface energy and band edges", "of": {"face": "(0 1 -1 1)", "terminations": ["O, with La at 0.16 Å beneath it as cut", "O, with GaO at 0.34 Å, O at 0.71 Å and Ga at 0.80 Å beneath it as cut"]}, "method": {"name": "r²SCAN on a slab", "program": "dft"}, "notes": ["The cut breaks 8.2 La–O (2.43 to 2.92 Å), 5.4 Ga–O (1.80 to 1.86 Å) and 1.4 Hf–O (2.08 Å) bonds per nm², for the two new faces together.", "The slab's two sides differ, so its energy and stress are their means, and any pair of numbers is in the order of the terminations.", "The slab is bare and stoichiometric. A learned potential (PET-OMat) chose its cut.", "The values leave out spin–orbit coupling.", "The remaining notes are on the crystal's structure and ground state.", "The gap in r²SCAN is typically 20 to 30% too narrow, by our tests."], "caution": "Some of these results are doubtful; see the notes after them.", "structure": {"cell": {"a": 8.297, "c": 5.16}, "sites": [["La", "3e", 0.4264, 0, 0], ["Ga", "2d", "1/3", "2/3", 0.469], ["Ga", "3f", 0.7536, 0, 0.5], ["Hf", "1a", 0, 0, 0], ["O", "2d", "1/3", "2/3", 0.8185], ["O", "6g", 0.0829, 0.2281, 0.7568], ["O", "6g", 0.1469, 0.6879, 0.3034]], "relaxed_in": "r²SCAN", "starting_structure": "a calculated one from the Materials Project", "slab": {"atoms": 115, "thickness_A": 21.0, "surface_cell": {"a": 8.3, "b": 9.77, "gamma": 115.1}}}, "values": {"mean_surface_energy_J_per_m2": null, "ionisation_energy_eV": null, "electron_affinity_eV": null}, "ground_state": {"method": "r²SCAN", "program": "dft", "energy_above_hull_meV_per_atom": 2, "magnetic_order": "none"}, "notes_on_the_results": {"notes": ["As cut, the slab has an electric field inside, from a polar cut or from charge that passes between its sides, and it wasn't relaxed. Another termination of this face needn't have one. Such a field tilts a slab's levels, and makes its energy depend on its thickness. So its figures are unreliable, and none is given as a value."], "on_the_method": {"known_error": "None applies, since it gives no value."}}, "run_times": {"this_property": ["The learned potential PET-OMat, first guess at the structure, which DFT may not use (23 atoms): 9 s on 4 vCPUs (AMD EPYC).", "The learned potential PET-OMat, screening and relaxations of candidate slabs, 5 runs: from 94 s (at most 128 atoms, 1 face) to 10 min (at most 128 atoms, 12 faces) on 16 vCPUs, summing to 19 min.", "r²SCAN single point, 20 runs: from 18 s (46 atoms, 6 k-points, cell with vacuum) to 20 min (138 atoms, 36 k-points, cell with vacuum) on 16 vCPUs, summing to 87 min.", "r²SCAN single point, 4 runs (23 atoms): from 49 s (54 k-points) to 81 s (72 k-points) on 4 vCPUs (Intel Xeon), summing to 4.1 min.", "r²SCAN relaxation in a fixed cell, 4 runs (cell with vacuum): from 49 s (46 atoms, 8 k-points, 10 steps) to 2.5 min (138 atoms, 4 k-points, 8 steps) on 16 vCPUs, summing to 6.7 min.", "r²SCAN single point with band energies, 2 runs (cell with vacuum): 5.2 min (69 atoms, 12 k-points, bands at 29 k-points) and 10 min (138 atoms, 9 k-points, bands at 14 k-points) on 16 vCPUs (Intel Xeon).", "r²SCAN single point with band energies (23 atoms, 36 k-points, bands at 1 k-point): 26 s on 4 vCPUs (Intel Xeon).", "HSE06 single point with band energies (23 atoms, 36 k-points, bands at 2 k-points): 36 s on 16 vCPUs (AMD EPYC).", "HSE06 single point, 2 runs (cell with vacuum): 2.1 min (46 atoms, 6 k-points) and 3.8 min (92 atoms, 4 k-points) on 16 vCPUs.", "Together these used 36 vCPU-hours.", "These runs were for 6 cuts of its faces together."]}}